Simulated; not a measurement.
{"formula": "C10H12CuN4O6", "space_group": "P-1", "property": "orbital make-up of the electronic states", "method": {"name": "r²SCAN+rVV10, with Löwdin's projections of the states", "program": "our DFT code", "known_error": "In our tests on 61 crystals, our DFT code and VASP agreed within 0.05 eV on a centre and 1 point on a share nine times in ten, but another choice of orbitals often changes a share by 10 to 60% of itself, and typically moves a centre by 0.1 eV, or by 0.3 for an early metal's d and 0.7 for a metal's p."}, "notes": ["Our DFT code projects the states on free atoms' orbitals, made orthogonal by Löwdin's method, and our own script averages over energy, so counts and shares are approximate.", "A shell's centre is the mean energy of the middle 80% of its filled states, over all its element's atoms, and its marks are the means around their 10% and 90% points. Its count includes its share of the bonds, so a formally empty shell has one too.", "Energies are from the valence-band top, and states are counted down to −12 eV. A shell may have gaps between its marks, so its centre is a mean and needn't be a level. Weight in a distant band can pull a mark far out, and the centre too.", "The shares of the highest filled and the lowest empty state are means over any states that are degenerate with them. Those within 0.3 eV can differ, since a flatter band nearby can outweigh that state.", "The rest of the states lies in shells that aren't named, such as most elements' outer s, or in no orbital, as between the atoms. Most metals' empty p shells aren't projected on, so their neighbours' counts and shares take in part of that weight.", "The remaining notes are on the crystal's structure and ground state.", "r²SCAN binds monovalent Cu in oxides too weakly against divalent Cu and the metal, by about 0.1 eV for each Cu atom in our test against measurement. So it makes Cu₂O unstable against CuO and Cu, though the real one is stable.", "Without a U, the gap in r²SCAN+rVV10 of a compound with moments on an open d shell can be several times too narrow.", "r²SCAN+rVV10 can choose the wrong magnetic order, or give one to a crystal that really has none."], "caution": "Some of these results are doubtful; see the notes after them.", "values": {"filled_shells": {"Cu 3d": {"electrons_per_atom": 9.3, "centre_eV": -2.03, "lower_mark_eV": -4.4, "upper_mark_eV": -0.5}, "C 2p": {"electrons_per_atom": 2.4, "centre_eV": -5.4, "lower_mark_eV": -9.5, "upper_mark_eV": -0.6}, "O 2p": {"electrons_per_atom": 4.8, "centre_eV": -3.88, "lower_mark_eV": -7.8, "upper_mark_eV": -1.1}, "N 2p": {"electrons_per_atom": 3.7, "centre_eV": -5.58, "lower_mark_eV": -10.5, "upper_mark_eV": -1.7}, "H 1s": {"electrons_per_atom": 0.5, "centre_eV": -6.83, "lower_mark_eV": -10.2, "upper_mark_eV": -4.3}}, "shares_within_0.3_eV_of_the_valence_band_top_percent": {"C 2p": 45, "Cu 3d": 23, "O 2p": 17, "N 2p": 10, "the rest": 4}, "shares_within_0.3_eV_of_the_conduction_band_bottom_percent": {"Cu 3d": 60, "O 2p": 15, "N 2p": 13, "C 2p": 2, "the rest": 9}, "shares_of_the_highest_filled_state_percent": {"O 2p": 31, "Cu 3d": 28, "N 2p": 18, "C 2p": 15, "the rest": 8}, "shares_of_the_lowest_empty_state_percent": {"Cu 3d": 60, "O 2p": 15, "N 2p": 13, "C 2p": 2, "H 1s": 1, "the rest": 9}}, "structure": {"cell": {"a": 7.794, "b": 9.056, "c": 9.088, "alpha": 72.28, "beta": 75.11, "gamma": 83.19}, "sites": [["Cu", "2i", 0.1413, 0.237, 0.0356], ["C", "2i", 0.018, 0.4744, 0.7771], ["C", "2i", 0.0428, 0.7569, 0.6431], ["C", "2i", 0.0571, 0.3829, 0.335], ["C", "2i", 0.0788, 0.6744, 0.1866], ["C", "2i", 0.1376, 0.9492, 0.693], ["C", "2i", 0.2152, 0.4315, 0.7173], ["C", "2i", 0.225, 0.9498, 0.5418], ["C", "2i", 0.2489, 0.354, 0.2622], ["C", "2i", 0.4848, 0.2947, 0.098], ["C", "2i", 0.4592, 0.6632, 0.7908], ["O", "2i", 0.045, 0.7853, 0.0682], ["O", "2i", 0.176, 0.6844, 0.2702], ["O", "2i", 0.2624, 0.0061, 0.0312], ["O", "2i", 0.2874, 0.3345, 0.8217], ["O", "2i", 0.29, 0.4876, 0.577], ["O", "2i", 0.4727, 0.9038, 0.2367], ["N", "2i", 0.0247, 0.8281, 0.7549], ["N", "2i", 0.1633, 0.8278, 0.5133], ["N", "2i", 0.3023, 0.3054, 0.133], ["N", "2i", 0.3908, 0.3742, 0.3113], ["H", "2i", 0.0049, 0.4986, 0.8906], ["H", "2i", 0.0434, 0.403, 0.4498], ["H", "2i", 0.1481, 0.0255, 0.7608], ["H", "2i", 0.2007, 0.7937, 0.4121], ["H", "2i", 0.1762, 0.9289, 0.0446], ["H", "2i", 0.326, 0.0212, 0.454], ["H", "2i", 0.3272, 0.9601, 0.1166], ["H", "2i", 0.3845, 0.4179, 0.4045], ["H", "2i", 0.3282, 0.6581, 0.7752], ["H", "2i", 0.4285, 0.0435, 0.8465], ["H", "2i", 0.4392, 0.7408, 1.0036], ["H", "2i", 0.4863, 0.2043, 0.751]], "relaxed_in": "r²SCAN+rVV10", "starting_structure": "a measured one from the Crystallography Open Database"}, "ground_state": {"method": "r²SCAN+rVV10", "program": "our DFT code", "energy_above_hull_meV_per_atom": 160, "magnetic_order": "antiferromagnetic", "kind_of_order_is_decided_in_this_method": false}, "notes_on_the_results": {"notes": ["What a shell has below the lowest energy that is counted, as in the 2s bands of N, O and F, is left out, so its count can be short. That limit may run through a band here, so the marks and centres of N 2p and H 1s may depend on it.", "The remaining notes are on the crystal's structure and ground state.", "Its volume ends 5% smaller than in the measured structure from which it began. The calculation leaves out thermal and zero-point expansion.", "The magnetic order is undecided, since the lowest states are too close to rank with confidence.", "The gap depends on the order: in r²SCAN+rVV10 and on the same k-points, another state, with a net moment of 1.0 μB per formula unit, has a gap that is 0.07 eV narrower."]}, "run_times": {"this_property": ["Our DFT code, r²SCAN+rVV10 single point with density of states (66 atoms, 36 k-points, 392-point k-mesh for the density of states, spin-polarised): 24 min on 16 vCPUs (Intel Xeon)."]}}